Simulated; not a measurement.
{"material": "amorphous Si₀.₈Ti₀.₂O₂ on GaN", "family": "amorphous insulators on GaN and silicon carbide", "design": {"channel": "GaN", "host": "Si", "guest": "Ti", "share": 0.2, "nitrogen": 0}, "what": "one periodic stack of amorphous Si₀.₈Ti₀.₂O₂ and GaN(0001), with two interfaces", "formula": "Ga120Ti8H18N120O89Si32", "method": "Quenched from the melt with the learned potential PET-MAD, and partly relaxed in r²SCAN with the channel's inner planes held. The barriers use this stack's line-up, HSE06 edges for the channel, and dielectric-dependent PBE0 edges for the vibrating glass. The channel is two mirrored halves, whose backs are capped with hydrogen and face each other across a gap.", "check_against_measurements": {"summary": "Barriers for holes were compared with 18 photoemission values from three groups, mostly of simple oxides on GaN. A change of insulator within one group's values was 0.63 eV off, against 1.03 eV for predicting no change, but among the metal oxides alone it was hardly better than predicting no change. Barriers for electrons failed the same check (1.6 eV off, no better than no change), and oxynitrides, the interface's own dipole and the other properties are unchecked.", "properties": {"barrier for holes": {"bar": "missed, with an error in a change of 0.63 eV, where 0.5 was allowed and predicting no change gives 1.03", "least_change_taken_as_resolved": "0.65 eV"}}, "failed": {"barrier for electrons": "an error in a change of 1.63 eV, against a bar of 0.50 and 1.60 for predicting no change"}}, "known_limit": "Against 12 measured cases on GaN and SiC, ten of this method's conduction edges were within about 0.8 eV, as often high as low. MgO's was about 3 eV too low, and that of an oxide of Al and Ti 1.5 eV too high. So a change in the barrier for electrons between insulators was no better than predicting none.", "caveats": ["By our own rule, a cell is partly crystallised if its cations' strongest Bragg peak is over half a perfect crystal's. Glassy ones have 0.15 to 0.4 of it, and some lie between.", "The hybrid's gaps of these glasses can miss those of real films by about 2 eV either way. Silica's is 9.9 eV against a measured 8.9 (Afanas'ev and Stesmans, 2000), and MgO's barriers on GaN are 2.3 eV for holes and 0.1 for electrons, against a measured 1.2 and 2.8 (Supardan and colleagues, 2019)."], "against_photoemission": "This very pair wasn't compared. In the check's SiO₂ on GaN, the barrier for holes is within 0.1 eV of the median of 2 series of measurements (whose values span 1.2 eV). This design may miss by another amount.", "quench_ps": 13.8, "partly_crystallised": false, "strongest_bragg_peak_of_the_cations": 0.199, "barriers_ev": {"electrons": 1.703, "holes": 2.9}, "r2scan_gap_at_one_k_point_ev": 0.13, "largest_force_left_ev_angstrom": 0.033, "structure_from_learned_potential": {"lattice_angstrom": [[9.567, 5.524, 0.0], [-9.567, 5.524, 0.0], [0.0, 0.0, 48.395]], "sites_fractional": [["Ga", 0.9954, 0.4998, 0.5791], ["Ga", 0.1805, 0.8362, 0.5791], ["Ga", 0.0055, 0.0013, 0.5807], ["Ga", 0.1699, 0.3348, 0.5832], ["Ga", 0.326, 0.6768, 0.578], ["Ga", 0.3266, 0.162, 0.5799], ["Ga", 0.4878, 0.4905, 0.5799], ["Ga", 0.6688, 0.8324, 0.5725], ["Ga", 0.5042, 0.0039, 0.5798], ["Ga", 0.6703, 0.3326, 0.5805], ["Ga", 0.838, 0.6712, 0.5784], ["Ga", 0.8366, 0.1691, 0.577], ["N", 0.1571, 0.663, 0.5644], ["N", 0.3406, 0.002, 0.5655], ["N", 0.1658, 0.1704, 0.5664], ["N", 0.3285, 0.5088, 0.5673], ["N", 0.5028, 0.8362, 0.5666], ["N", 0.5006, 0.3283, 0.5677], ["N", 0.6604, 0.6602, 0.5668], ["N", 0.8357, 0.9986, 0.5655], ["N", 0.6685, 0.1681, 0.5658], ["N", 0.8283, 0.5005, 0.5661], ["N", 0.0104, 0.8381, 0.5671], ["N", 0.0029, 0.337, 0.5665], ["Ga", 0.1647, 0.666, 0.525], ["Ga", 0.3341, 0.0004, 0.5257], ["Ga", 0.1666, 0.168, 0.5265], ["Ga", 0.3315, 0.5004, 0.5266], ["Ga", 0.499, 0.834, 0.5252], ["Ga", 0.5003, 0.3317, 0.5267], ["Ga", 0.6655, 0.6637, 0.5255], ["Ga", 0.8357, 0.0015, 0.525], ["Ga", 0.6664, 0.1671, 0.5258], ["Ga", 0.8326, 0.4993, 0.526], ["Ga", 0.0024, 0.8348, 0.5264], ["Ga", 0.0019, 0.335, 0.5264], ["N", 0.0, 0.5, 0.5129], ["N", 0.1667, 0.8333, 0.5129], ["N", 0.0, 0.0, 0.5129], ["N", 0.1667, 0.3333, 0.5129], ["N", 0.3333, 0.6667, 0.5129], ["N", 0.3333, 0.1667, 0.5129], ["N", 0.5, 0.5, 0.5129], ["N", 0.6667, 0.8333, 0.5129], ["N", 0.5, 0.0, 0.5129], ["N", 0.6667, 0.3333, 0.5129], ["N", 0.8333, 0.6667, 0.5129], ["N", 0.8333, 0.1667, 0.5129], ["Ga", 0.0, 0.5, 0.4724], ["Ga", 0.1667, 0.8333, 0.4724], ["Ga", 0.0, 0.0, 0.4724], ["Ga", 0.1667, 0.3333, 0.4724], ["Ga", 0.3333, 0.6667, 0.4724], ["Ga", 0.3333, 0.1667, 0.4724], ["Ga", 0.5, 0.5, 0.4724], ["Ga", 0.6667, 0.8333, 0.4724], ["Ga", 0.5, 0.0, 0.4724], ["Ga", 0.6667, 0.3333, 0.4724], ["Ga", 0.8333, 0.6667, 0.4724], ["Ga", 0.8333, 0.1667, 0.4724], ["N", 0.1667, 0.6667, 0.4592], ["N", 0.3333, 1.0, 0.4592], ["N", 0.1667, 0.1667, 0.4592], ["N", 0.3333, 0.5, 0.4592], ["N", 0.5, 0.8333, 0.4592], ["N", 0.5, 0.3333, 0.4592], ["N", 0.6667, 0.6667, 0.4592], ["N", 0.8333, 1.0, 0.4592], ["N", 0.6667, 0.1667, 0.4592], ["N", 0.8333, 0.5, 0.4592], ["N", 0.0, 0.8333, 0.4592], ["N", 1.0, 0.3333, 0.4592], ["Ga", 0.1667, 0.6667, 0.4188], ["Ga", 0.3333, 1.0, 0.4188], ["Ga", 0.1667, 0.1667, 0.4188], ["Ga", 0.3333, 0.5, 0.4188], ["Ga", 0.5, 0.8333, 0.4188], ["Ga", 0.5, 0.3333, 0.4188], ["Ga", 0.6667, 0.6667, 0.4188], ["Ga", 0.8333, 1.0, 0.4188], ["Ga", 0.6667, 0.1667, 0.4188], ["Ga", 0.8333, 0.5, 0.4188], ["Ga", 0.0, 0.8333, 0.4188], ["Ga", 1.0, 0.3333, 0.4188], ["N", 0.0, 0.5, 0.4055], ["N", 0.1667, 0.8333, 0.4055], ["N", 0.0, 0.0, 0.4055], ["N", 0.1667, 0.3333, 0.4055], ["N", 0.3333, 0.6667, 0.4055], ["N", 0.3333, 0.1667, 0.4055], ["N", 0.5, 0.5, 0.4055], ["N", 0.6667, 0.8333, 0.4055], ["N", 0.5, 0.0, 0.4055], ["N", 0.6667, 0.3333, 0.4055], ["N", 0.8333, 0.6667, 0.4055], ["N", 0.8333, 0.1667, 0.4055], ["Ga", 0.0, 0.5, 0.3651], ["Ga", 0.1667, 0.8333, 0.3651], ["Ga", 0.0, 0.0, 0.3651], ["Ga", 0.1667, 0.3333, 0.3651], ["Ga", 0.3333, 0.6667, 0.3651], ["Ga", 0.3333, 0.1667, 0.3651], ["Ga", 0.5, 0.5, 0.3651], ["Ga", 0.6667, 0.8333, 0.3651], ["Ga", 0.5, 0.0, 0.3651], ["Ga", 0.6667, 0.3333, 0.3651], ["Ga", 0.8333, 0.6667, 0.3651], ["Ga", 0.8333, 0.1667, 0.3651], ["N", 0.1667, 0.6667, 0.3519], ["N", 0.3333, 1.0, 0.3519], ["N", 0.1667, 0.1667, 0.3519], ["N", 0.3333, 0.5, 0.3519], ["N", 0.5, 0.8333, 0.3519], ["N", 0.5, 0.3333, 0.3519], ["N", 0.6667, 0.6667, 0.3519], ["N", 0.8333, 1.0, 0.3519], ["N", 0.6667, 0.1667, 0.3519], ["N", 0.8333, 0.5, 0.3519], ["N", 0.0, 0.8333, 0.3519], ["N", 1.0, 0.3333, 0.3519], ["H", 0.3333, 1.0, 0.3308], ["H", 0.1667, 0.1667, 0.3308], ["H", 0.3333, 0.5, 0.3308], ["H", 0.5, 0.8333, 0.3308], ["H", 0.6667, 0.6667, 0.3308], ["H", 0.6667, 0.1667, 0.3308], ["H", 0.8333, 0.5, 0.3308], ["H", 0.0, 0.8333, 0.3308], ["H", 1.0, 0.3333, 0.3308], ["Ga", 0.0033, 0.5059, 0.9988], ["Ga", 0.1656, 0.8326, 0.0027], ["Ga", 0.002, 0.0027, 0.9973], ["Ga", 0.1648, 0.338, 0.0003], ["Ga", 0.3416, 0.6725, 0.9994], ["Ga", 0.3328, 0.1707, 0.0018], ["Ga", 0.4956, 0.4968, 0.9995], ["Ga", 0.6705, 0.8339, 0.995], ["Ga", 0.4995, 0.0018, 0.0017], ["Ga", 0.6652, 0.3368, 0.0008], ["Ga", 0.8327, 0.6678, 0.9988], ["Ga", 0.8234, 0.1653, 0.9965], ["N", 0.1727, 0.6689, 0.0136], ["N", 0.333, 0.9997, 0.0144], ["N", 0.1635, 0.1693, 0.0131], ["N", 0.3334, 0.5045, 0.0139], ["N", 0.5093, 0.8402, 0.0126], ["N", 0.4991, 0.334, 0.0145], ["N", 0.6634, 0.6656, 0.012], ["N", 0.8335, 0.0036, 0.011], ["N", 0.664, 0.1683, 0.0139], ["N", 0.835, 0.5031, 0.0127], ["N", 0.0007, 0.8354, 0.0134], ["N", 0.9923, 0.3328, 0.0114], ["Ga", 0.168, 0.6663, 0.0536], ["Ga", 0.3338, 1.0, 0.0543], ["Ga", 0.1651, 0.1664, 0.0532], ["Ga", 0.3338, 0.5008, 0.0535], ["Ga", 0.5025, 0.8341, 0.053], ["Ga", 0.5002, 0.3339, 0.054], ["Ga", 0.666, 0.6671, 0.0524], ["Ga", 0.8328, 0.0004, 0.0517], ["Ga", 0.6672, 0.167, 0.0536], ["Ga", 0.834, 0.5011, 0.053], ["Ga", 0.9993, 0.8339, 0.0534], ["Ga", 0.9978, 0.3326, 0.0524], ["N", 0.0, 0.5, 0.0669], ["N", 0.1667, 0.8333, 0.0669], ["N", 0.0, 0.0, 0.0669], ["N", 0.1667, 0.3333, 0.0669], ["N", 0.3333, 0.6667, 0.0669], ["N", 0.3333, 0.1667, 0.0669], ["N", 0.5, 0.5, 0.0669], ["N", 0.6667, 0.8333, 0.0669], ["N", 0.5, 0.0, 0.0669], ["N", 0.6667, 0.3333, 0.0669], ["N", 0.8333, 0.6667, 0.0669], ["N", 0.8333, 0.1667, 0.0669], ["Ga", 0.0, 0.5, 0.1073], ["Ga", 0.1667, 0.8333, 0.1073], ["Ga", 0.0, 0.0, 0.1073], ["Ga", 0.1667, 0.3333, 0.1073], ["Ga", 0.3333, 0.6667, 0.1073], ["Ga", 0.3333, 0.1667, 0.1073], ["Ga", 0.5, 0.5, 0.1073], ["Ga", 0.6667, 0.8333, 0.1073], ["Ga", 0.5, 0.0, 0.1073], ["Ga", 0.6667, 0.3333, 0.1073], ["Ga", 0.8333, 0.6667, 0.1073], ["Ga", 0.8333, 0.1667, 0.1073], ["N", 0.1667, 0.6667, 0.1206], ["N", 0.3333, 1.0, 0.1206], ["N", 0.1667, 0.1667, 0.1206], ["N", 0.3333, 0.5, 0.1206], ["N", 0.5, 0.8333, 0.1206], ["N", 0.5, 0.3333, 0.1206], ["N", 0.6667, 0.6667, 0.1206], ["N", 0.8333, 1.0, 0.1206], ["N", 0.6667, 0.1667, 0.1206], ["N", 0.8333, 0.5, 0.1206], ["N", 0.0, 0.8333, 0.1206], ["N", 1.0, 0.3333, 0.1206], ["Ga", 0.1667, 0.6667, 0.161], ["Ga", 0.3333, 1.0, 0.161], ["Ga", 0.1667, 0.1667, 0.161], ["Ga", 0.3333, 0.5, 0.161], ["Ga", 0.5, 0.8333, 0.161], ["Ga", 0.5, 0.3333, 0.161], ["Ga", 0.6667, 0.6667, 0.161], ["Ga", 0.8333, 1.0, 0.161], ["Ga", 0.6667, 0.1667, 0.161], ["Ga", 0.8333, 0.5, 0.161], ["Ga", 0.0, 0.8333, 0.161], ["Ga", 1.0, 0.3333, 0.161], ["N", 0.0, 0.5, 0.1742], ["N", 0.1667, 0.8333, 0.1742], ["N", 0.0, 0.0, 0.1742], ["N", 0.1667, 0.3333, 0.1742], ["N", 0.3333, 0.6667, 0.1742], ["N", 0.3333, 0.1667, 0.1742], ["N", 0.5, 0.5, 0.1742], ["N", 0.6667, 0.8333, 0.1742], ["N", 0.5, 0.0, 0.1742], ["N", 0.6667, 0.3333, 0.1742], ["N", 0.8333, 0.6667, 0.1742], ["N", 0.8333, 0.1667, 0.1742], ["Ga", 0.0, 0.5, 0.2147], ["Ga", 0.1667, 0.8333, 0.2147], ["Ga", 0.0, 0.0, 0.2147], ["Ga", 0.1667, 0.3333, 0.2147], ["Ga", 0.3333, 0.6667, 0.2147], ["Ga", 0.3333, 0.1667, 0.2147], ["Ga", 0.5, 0.5, 0.2147], ["Ga", 0.6667, 0.8333, 0.2147], ["Ga", 0.5, 0.0, 0.2147], ["Ga", 0.6667, 0.3333, 0.2147], ["Ga", 0.8333, 0.6667, 0.2147], ["Ga", 0.8333, 0.1667, 0.2147], ["N", 0.1667, 0.6667, 0.2279], ["N", 0.3333, 1.0, 0.2279], ["N", 0.1667, 0.1667, 0.2279], ["N", 0.3333, 0.5, 0.2279], ["N", 0.5, 0.8333, 0.2279], ["N", 0.5, 0.3333, 0.2279], ["N", 0.6667, 0.6667, 0.2279], ["N", 0.8333, 1.0, 0.2279], ["N", 0.6667, 0.1667, 0.2279], ["N", 0.8333, 0.5, 0.2279], ["N", 0.0, 0.8333, 0.2279], ["N", 1.0, 0.3333, 0.2279], ["H", 0.3333, 1.0, 0.249], ["H", 0.1667, 0.1667, 0.249], ["H", 0.3333, 0.5, 0.249], ["H", 0.5, 0.8333, 0.249], ["H", 0.6667, 0.6667, 0.249], ["H", 0.6667, 0.1667, 0.249], ["H", 0.8333, 0.5, 0.249], ["H", 0.0, 0.8333, 0.249], ["H", 1.0, 0.3333, 0.249], ["O", 0.0263, 0.2428, 0.678], ["O", 0.8126, 0.2133, 0.7058], ["O", 0.4174, 0.477, 0.6623], ["O", 0.4039, 0.7234, 0.9637], ["Si", 0.377, 0.6897, 0.9314], ["O", 0.6015, 0.5151, 0.6254], ["O", 0.2354, 0.6914, 0.9234], ["O", 0.1612, 0.4455, 0.8409], ["O", 0.5344, 0.0283, 0.6183], ["O", 0.0949, 0.3357, 0.8908], ["O", 0.6085, 0.1892, 0.9168], ["Ti", 0.6273, 0.7379, 0.7326], ["Si", 0.8384, 0.4863, 0.8618], ["O", 0.2681, 0.282, 0.9232], ["Si", 0.3619, 0.1776, 0.788], ["O", 0.2149, 0.0949, 0.7712], ["Si", 0.6368, 0.1804, 0.9497], ["Ti", 0.6791, 0.1361, 0.6399], ["O", 0.3008, 0.3252, 0.7047], ["Si", 0.3164, 0.0039, 0.9518], ["O", 0.2576, 0.7692, 0.7058], ["Si", 0.446, 0.3995, 0.6374], ["O", 0.646, 0.9123, 0.8636], ["O", 0.8223, 0.4894, 0.828], ["Si", 0.952, 0.7545, 0.8972], ["O", 0.3354, 0.8408, 0.7559], ["O", 0.4332, 0.149, 0.8753], ["O", 0.8115, 0.5516, 0.6541], ["O", 0.5547, 0.4, 0.9002], ["O", 0.3961, 0.0651, 0.8025], ["O", 0.7119, 0.3249, 0.6194], ["O", 0.3466, 0.4138, 0.8749], ["O", 0.9636, 0.0097, 0.6171], ["O", 0.4756, 0.6844, 0.7559], ["O", 0.8697, 0.8191, 0.9142], ["O", 0.0368, 0.5583, 0.9626], ["O", 0.2996, 0.7871, 0.6072], ["Si", 0.3159, 0.4065, 0.9463], ["Ti", 0.7472, 0.0718, 0.8436], ["O", 0.0116, 0.6923, 0.9198], ["O", 0.8041, 0.03, 0.8102], ["Si", 0.8508, 0.4483, 0.6368], ["O", 0.0508, 0.842, 0.7488], ["O", 0.5169, 0.9979, 0.715], ["Si", 0.491, 0.4482, 0.819], ["O", 0.1691, 0.1449, 0.8791], ["O", 0.42, 0.5442, 0.8185], ["O", 0.2136, 0.6615, 0.6583], ["Si", 0.7732, 0.5117, 0.7984], ["Ti", 0.2445, 0.0363, 0.8861], ["O", 0.0959, 0.2899, 0.6186], ["O", 0.4504, 0.4383, 0.964], ["O", 0.2961, 0.1209, 0.9658], ["O", 0.3698, 0.2917, 0.8095], ["O", 0.7555, 0.1468, 0.96], ["Si", 0.6408, 0.1545, 0.7056], ["Si", 0.2041, 0.6199, 0.6908], ["Si", 0.7473, 0.6424, 0.6393], ["Si", 0.849, 0.8284, 0.9486], ["Si", 0.5378, 0.0541, 0.8014], ["Si", 0.2874, 0.0893, 0.6442], ["O", 0.2443, 0.0587, 0.6119], ["O", 0.5594, 0.4513, 0.8483], ["O", 0.9069, 0.8962, 0.7844], ["Si", 0.9036, 0.7717, 0.765], ["O", 0.0857, 0.065, 0.7231], ["O", 0.9842, 0.9706, 0.9601], ["O", 0.851, 0.6256, 0.8759], ["Si", 0.9409, 0.326, 0.6871], ["O", 0.8252, 0.1597, 0.6149], ["O", 0.7069, 0.8283, 0.9579], ["O", 0.3116, 0.9638, 0.6549], ["O", 0.2694, 0.6451, 0.8052], ["Si", 0.0363, 0.3746, 0.8638], ["Si", 0.6581, 0.8541, 0.6675], ["Si", 0.6255, 0.2699, 0.7594], ["O", 0.047, 0.4847, 0.6974], ["O", 0.3893, 0.6959, 0.8566], ["Si", 0.5264, 0.7643, 0.8777], ["O", 0.3582, 0.538, 0.9251], ["Ti", 0.9646, 0.1436, 0.6361], ["O", 0.3092, 0.5655, 0.6988], ["O", 0.7551, 0.3992, 0.7745], ["O", 0.1665, 0.0997, 0.6628], ["O", 0.3617, 0.3812, 0.6089], ["Si", 0.3992, 0.4888, 0.6956], ["O", 0.6338, 0.1268, 0.8281], ["O", 0.4782, 0.033, 0.9602], ["O", 0.1985, 0.8397, 0.9621], ["O", 0.8456, 0.691, 0.9618], ["O", 0.7157, 0.923, 0.756], ["O", 0.8957, 0.6568, 0.7858], ["O", 0.6371, 0.2686, 0.7259], ["O", 0.6082, 0.1568, 0.6728], ["Ti", 0.3936, 0.7515, 0.779], ["O", 0.7588, 0.0176, 0.6567], ["Si", 0.5737, 0.2655, 0.8918], ["O", 0.6529, 0.8418, 0.7006], ["Si", 0.2174, 0.2962, 0.8931], ["O", 0.775, 0.7171, 0.7436], ["O", 0.2891, 0.0003, 0.9193], ["Si", 0.1129, 0.6859, 0.9423], ["O", 0.7134, 0.7488, 0.6559], ["O", 0.4247, 0.2479, 0.646], ["O", 0.0859, 0.8686, 0.8784], ["O", 0.4882, 0.7941, 0.9081], ["O", 0.5058, 0.8134, 0.6536], ["Si", 0.3072, 0.5812, 0.8325], ["Si", 0.799, 0.9509, 0.7833], ["O", 0.5818, 0.6524, 0.8798], ["Ti", 0.3509, 0.8269, 0.6438], ["O", 0.1781, 0.371, 0.9636], ["Si", 0.3539, 0.9046, 0.7253], ["O", 0.5417, 0.5697, 0.712], ["O", 0.2887, 0.0084, 0.7249], ["O", 0.9786, 0.5278, 0.6159], ["O", 0.8473, 0.7226, 0.614], ["O", 0.7125, 0.337, 0.8723], ["O", 0.9814, 0.4836, 0.8682], ["O", 0.8734, 0.3422, 0.6577], ["O", 0.4788, 0.2645, 0.7646], ["O", 0.9057, 0.2258, 0.853], ["Si", 0.5141, 0.4847, 0.8783], ["O", 0.6254, 0.512, 0.7982], ["Si", 0.1626, 0.0039, 0.7432], ["Ti", 0.1428, 0.179, 0.694], ["O", 0.6478, 0.3162, 0.9636], ["O", 0.5149, 0.8978, 0.7999], ["O", 0.616, 0.13, 0.7724]]}, "structure_after_r2scan": {"lattice_angstrom": [[9.567, 5.524, 0.0], [-9.567, 5.524, 0.0], [0.0, 0.0, 48.395]], "sites_fractional": [["Ga", 0.9976, 0.4993, 0.5795], ["Ga", 0.1799, 0.8349, 0.5791], ["Ga", 0.0056, 0.0006, 0.5812], ["Ga", 0.1699, 0.3339, 0.5832], ["Ga", 0.3277, 0.6759, 0.5786], ["Ga", 0.3282, 0.1615, 0.581], ["Ga", 0.4887, 0.4877, 0.5803], ["Ga", 0.6691, 0.8314, 0.5732], ["Ga", 0.5047, 0.0022, 0.5803], ["Ga", 0.6727, 0.3321, 0.581], ["Ga", 0.8389, 0.6705, 0.579], ["Ga", 0.8373, 0.1681, 0.5771], ["N", 0.159, 0.6628, 0.5646], ["N", 0.3408, 0.0007, 0.5659], ["N", 0.1676, 0.1694, 0.567], ["N", 0.3302, 0.5072, 0.5678], ["N", 0.5035, 0.8354, 0.5664], ["N", 0.5025, 0.3267, 0.5679], ["N", 0.6613, 0.659, 0.5673], ["N", 0.8366, 0.9979, 0.5658], ["N", 0.6693, 0.1673, 0.5661], ["N", 0.8306, 0.5003, 0.5665], ["N", 0.0104, 0.8377, 0.5672], ["N", 0.0037, 0.3362, 0.5665], ["Ga", 0.1647, 0.6659, 0.5251], ["Ga", 0.3343, 0.0005, 0.526], ["Ga", 0.1669, 0.1678, 0.5268], ["Ga", 0.3315, 0.5003, 0.5268], ["Ga", 0.4991, 0.834, 0.5253], ["Ga", 0.5005, 0.3313, 0.5268], ["Ga", 0.6655, 0.6635, 0.5257], ["Ga", 0.8357, 0.0013, 0.5252], ["Ga", 0.6665, 0.1672, 0.526], ["Ga", 0.8328, 0.4993, 0.5262], ["Ga", 0.0025, 0.835, 0.5265], ["Ga", 0.002, 0.3349, 0.5264], ["N", 0.0, 0.5, 0.5129], ["N", 0.1667, 0.8333, 0.5129], ["N", 0.0, 0.0, 0.5129], ["N", 0.1667, 0.3333, 0.5129], ["N", 0.3333, 0.6667, 0.5129], ["N", 0.3333, 0.1667, 0.5129], ["N", 0.5, 0.5, 0.5129], ["N", 0.6667, 0.8333, 0.5129], ["N", 0.5, 0.0, 0.5129], ["N", 0.6667, 0.3333, 0.5129], ["N", 0.8333, 0.6667, 0.5129], ["N", 0.8333, 0.1667, 0.5129], ["Ga", 0.0, 0.5, 0.4724], ["Ga", 0.1667, 0.8333, 0.4724], ["Ga", 0.0, 0.0, 0.4724], ["Ga", 0.1667, 0.3333, 0.4724], ["Ga", 0.3333, 0.6667, 0.4724], ["Ga", 0.3333, 0.1667, 0.4724], ["Ga", 0.5, 0.5, 0.4724], ["Ga", 0.6667, 0.8333, 0.4724], ["Ga", 0.5, 0.0, 0.4724], ["Ga", 0.6667, 0.3333, 0.4724], ["Ga", 0.8333, 0.6667, 0.4724], ["Ga", 0.8333, 0.1667, 0.4724], ["N", 0.1667, 0.6667, 0.4592], ["N", 0.3333, 1.0, 0.4592], ["N", 0.1667, 0.1667, 0.4592], ["N", 0.3333, 0.5, 0.4592], ["N", 0.5, 0.8333, 0.4592], ["N", 0.5, 0.3333, 0.4592], ["N", 0.6667, 0.6667, 0.4592], ["N", 0.8333, 1.0, 0.4592], ["N", 0.6667, 0.1667, 0.4592], ["N", 0.8333, 0.5, 0.4592], ["N", 0.0, 0.8333, 0.4592], ["N", 1.0, 0.3333, 0.4592], ["Ga", 0.1667, 0.6667, 0.4188], ["Ga", 0.3333, 1.0, 0.4188], ["Ga", 0.1667, 0.1667, 0.4188], ["Ga", 0.3333, 0.5, 0.4188], ["Ga", 0.5, 0.8333, 0.4188], ["Ga", 0.5, 0.3333, 0.4188], ["Ga", 0.6667, 0.6667, 0.4188], ["Ga", 0.8333, 1.0, 0.4188], ["Ga", 0.6667, 0.1667, 0.4188], ["Ga", 0.8333, 0.5, 0.4188], ["Ga", 0.0, 0.8333, 0.4188], ["Ga", 1.0, 0.3333, 0.4188], ["N", 0.0, 0.5, 0.4055], ["N", 0.1667, 0.8333, 0.4055], ["N", 0.0, 0.0, 0.4055], ["N", 0.1667, 0.3333, 0.4055], ["N", 0.3333, 0.6667, 0.4055], ["N", 0.3333, 0.1667, 0.4055], ["N", 0.5, 0.5, 0.4055], ["N", 0.6667, 0.8333, 0.4055], ["N", 0.5, 0.0, 0.4055], ["N", 0.6667, 0.3333, 0.4055], ["N", 0.8333, 0.6667, 0.4055], ["N", 0.8333, 0.1667, 0.4055], ["Ga", 0.0, 0.5, 0.3651], ["Ga", 0.1667, 0.8333, 0.3651], ["Ga", 0.0, 0.0, 0.3651], ["Ga", 0.1667, 0.3333, 0.3651], ["Ga", 0.3333, 0.6667, 0.3651], ["Ga", 0.3333, 0.1667, 0.3651], ["Ga", 0.5, 0.5, 0.3651], ["Ga", 0.6667, 0.8333, 0.3651], ["Ga", 0.5, 0.0, 0.3651], ["Ga", 0.6667, 0.3333, 0.3651], ["Ga", 0.8333, 0.6667, 0.3651], ["Ga", 0.8333, 0.1667, 0.3651], ["N", 0.1667, 0.6667, 0.3519], ["N", 0.3333, 1.0, 0.3519], ["N", 0.1667, 0.1667, 0.3519], ["N", 0.3333, 0.5, 0.3519], ["N", 0.5, 0.8333, 0.3519], ["N", 0.5, 0.3333, 0.3519], ["N", 0.6667, 0.6667, 0.3519], ["N", 0.8333, 1.0, 0.3519], ["N", 0.6667, 0.1667, 0.3519], ["N", 0.8333, 0.5, 0.3519], ["N", 0.0, 0.8333, 0.3519], ["N", 1.0, 0.3333, 0.3519], ["H", 0.3333, 1.0, 0.3308], ["H", 0.1667, 0.1667, 0.3308], ["H", 0.3333, 0.5, 0.3308], ["H", 0.5, 0.8333, 0.3308], ["H", 0.6667, 0.6667, 0.3308], ["H", 0.6667, 0.1667, 0.3308], ["H", 0.8333, 0.5, 0.3308], ["H", 0.0, 0.8333, 0.3308], ["H", 1.0, 0.3333, 0.3308], ["Ga", 0.0023, 0.5038, 0.9994], ["Ga", 0.1641, 0.8302, 0.0031], ["Ga", 0.0004, 0.0003, 0.9976], ["Ga", 0.164, 0.3367, 0.0006], ["Ga", 0.341, 0.6709, 0.9997], ["Ga", 0.331, 0.1682, 0.002], ["Ga", 0.4943, 0.495, 0.0], ["Ga", 0.67, 0.8317, 0.9958], ["Ga", 0.4983, 1.0, 0.0022], ["Ga", 0.6638, 0.3345, 0.0011], ["Ga", 0.8314, 0.6656, 0.9996], ["Ga", 0.8219, 0.1626, 0.9973], ["N", 0.1721, 0.6675, 0.0137], ["N", 0.3316, 0.9975, 0.0145], ["N", 0.1622, 0.1675, 0.0131], ["N", 0.3325, 0.5033, 0.0141], ["N", 0.5084, 0.8384, 0.0127], ["N", 0.4977, 0.3319, 0.0145], ["N", 0.6623, 0.6637, 0.0124], ["N", 0.8328, 0.0016, 0.0113], ["N", 0.6626, 0.1663, 0.0143], ["N", 0.8339, 0.5008, 0.0129], ["N", 0.9999, 0.834, 0.0136], ["N", 0.9914, 0.3308, 0.0116], ["Ga", 0.1679, 0.6662, 0.0538], ["Ga", 0.3335, 0.9998, 0.0544], ["Ga", 0.1648, 0.1662, 0.0532], ["Ga", 0.3336, 0.5007, 0.0537], ["Ga", 0.5023, 0.8339, 0.0531], ["Ga", 0.5, 0.3337, 0.0541], ["Ga", 0.6657, 0.6667, 0.0527], ["Ga", 0.8328, 0.0002, 0.0519], ["Ga", 0.6669, 0.1668, 0.0539], ["Ga", 0.8337, 0.5007, 0.0532], ["Ga", 0.9994, 0.8339, 0.0535], ["Ga", 0.9978, 0.3323, 0.0526], ["N", 0.0, 0.5, 0.0669], ["N", 0.1667, 0.8333, 0.0669], ["N", 0.0, 0.0, 0.0669], ["N", 0.1667, 0.3333, 0.0669], ["N", 0.3333, 0.6667, 0.0669], ["N", 0.3333, 0.1667, 0.0669], ["N", 0.5, 0.5, 0.0669], ["N", 0.6667, 0.8333, 0.0669], ["N", 0.5, 0.0, 0.0669], ["N", 0.6667, 0.3333, 0.0669], ["N", 0.8333, 0.6667, 0.0669], ["N", 0.8333, 0.1667, 0.0669], ["Ga", 0.0, 0.5, 0.1073], ["Ga", 0.1667, 0.8333, 0.1073], ["Ga", 0.0, 0.0, 0.1073], ["Ga", 0.1667, 0.3333, 0.1073], ["Ga", 0.3333, 0.6667, 0.1073], ["Ga", 0.3333, 0.1667, 0.1073], ["Ga", 0.5, 0.5, 0.1073], ["Ga", 0.6667, 0.8333, 0.1073], ["Ga", 0.5, 0.0, 0.1073], ["Ga", 0.6667, 0.3333, 0.1073], ["Ga", 0.8333, 0.6667, 0.1073], ["Ga", 0.8333, 0.1667, 0.1073], ["N", 0.1667, 0.6667, 0.1206], ["N", 0.3333, 1.0, 0.1206], ["N", 0.1667, 0.1667, 0.1206], ["N", 0.3333, 0.5, 0.1206], ["N", 0.5, 0.8333, 0.1206], ["N", 0.5, 0.3333, 0.1206], ["N", 0.6667, 0.6667, 0.1206], ["N", 0.8333, 1.0, 0.1206], ["N", 0.6667, 0.1667, 0.1206], ["N", 0.8333, 0.5, 0.1206], ["N", 0.0, 0.8333, 0.1206], ["N", 1.0, 0.3333, 0.1206], ["Ga", 0.1667, 0.6667, 0.161], ["Ga", 0.3333, 1.0, 0.161], ["Ga", 0.1667, 0.1667, 0.161], ["Ga", 0.3333, 0.5, 0.161], ["Ga", 0.5, 0.8333, 0.161], ["Ga", 0.5, 0.3333, 0.161], ["Ga", 0.6667, 0.6667, 0.161], ["Ga", 0.8333, 1.0, 0.161], ["Ga", 0.6667, 0.1667, 0.161], ["Ga", 0.8333, 0.5, 0.161], ["Ga", 0.0, 0.8333, 0.161], ["Ga", 1.0, 0.3333, 0.161], ["N", 0.0, 0.5, 0.1742], ["N", 0.1667, 0.8333, 0.1742], ["N", 0.0, 0.0, 0.1742], ["N", 0.1667, 0.3333, 0.1742], ["N", 0.3333, 0.6667, 0.1742], ["N", 0.3333, 0.1667, 0.1742], ["N", 0.5, 0.5, 0.1742], ["N", 0.6667, 0.8333, 0.1742], ["N", 0.5, 0.0, 0.1742], ["N", 0.6667, 0.3333, 0.1742], ["N", 0.8333, 0.6667, 0.1742], ["N", 0.8333, 0.1667, 0.1742], ["Ga", 0.0, 0.5, 0.2147], ["Ga", 0.1667, 0.8333, 0.2147], ["Ga", 0.0, 0.0, 0.2147], ["Ga", 0.1667, 0.3333, 0.2147], ["Ga", 0.3333, 0.6667, 0.2147], ["Ga", 0.3333, 0.1667, 0.2147], ["Ga", 0.5, 0.5, 0.2147], ["Ga", 0.6667, 0.8333, 0.2147], ["Ga", 0.5, 0.0, 0.2147], ["Ga", 0.6667, 0.3333, 0.2147], ["Ga", 0.8333, 0.6667, 0.2147], ["Ga", 0.8333, 0.1667, 0.2147], ["N", 0.1667, 0.6667, 0.2279], ["N", 0.3333, 1.0, 0.2279], ["N", 0.1667, 0.1667, 0.2279], ["N", 0.3333, 0.5, 0.2279], ["N", 0.5, 0.8333, 0.2279], ["N", 0.5, 0.3333, 0.2279], ["N", 0.6667, 0.6667, 0.2279], ["N", 0.8333, 1.0, 0.2279], ["N", 0.6667, 0.1667, 0.2279], ["N", 0.8333, 0.5, 0.2279], ["N", 0.0, 0.8333, 0.2279], ["N", 1.0, 0.3333, 0.2279], ["H", 0.3333, 1.0, 0.249], ["H", 0.1667, 0.1667, 0.249], ["H", 0.3333, 0.5, 0.249], ["H", 0.5, 0.8333, 0.249], ["H", 0.6667, 0.6667, 0.249], ["H", 0.6667, 0.1667, 0.249], ["H", 0.8333, 0.5, 0.249], ["H", 0.0, 0.8333, 0.249], ["H", 1.0, 0.3333, 0.249], ["O", 0.0301, 0.2364, 0.6779], ["O", 0.8178, 0.2065, 0.7062], ["O", 0.4126, 0.4669, 0.6632], ["O", 0.4018, 0.7197, 0.9637], ["Si", 0.3758, 0.6863, 0.9314], ["O", 0.6072, 0.5153, 0.6275], ["O", 0.2341, 0.6882, 0.9236], ["O", 0.1616, 0.4382, 0.841], ["O", 0.5373, 0.0229, 0.6186], ["O", 0.0967, 0.33, 0.8911], ["O", 0.6076, 0.1819, 0.9171], ["Ti", 0.6357, 0.736, 0.7329], ["Si", 0.8371, 0.476, 0.862], ["O", 0.2674, 0.2777, 0.924], ["Si", 0.3667, 0.1712, 0.7883], ["O", 0.2188, 0.0891, 0.7718], ["Si", 0.6332, 0.1734, 0.95], ["Ti", 0.6826, 0.132, 0.6401], ["O", 0.3029, 0.3234, 0.7072], ["Si", 0.3123, 0.9991, 0.9518], ["O", 0.2553, 0.7606, 0.7077], ["Si", 0.4517, 0.3968, 0.6384], ["O", 0.6494, 0.9024, 0.8636], ["O", 0.8228, 0.4783, 0.8281], ["Si", 0.9474, 0.7438, 0.8974], ["O", 0.3442, 0.8395, 0.7568], ["O", 0.4323, 0.1398, 0.8755], ["O", 0.8199, 0.5498, 0.6549], ["O", 0.5538, 0.3907, 0.9008], ["O", 0.4001, 0.0581, 0.8028], ["O", 0.7147, 0.3224, 0.6201], ["O", 0.3469, 0.4036, 0.8751], ["O", 0.9729, 0.013, 0.6181], ["O", 0.4879, 0.6814, 0.7567], ["O", 0.8658, 0.8088, 0.9145], ["O", 0.0365, 0.5542, 0.9632], ["O", 0.3033, 0.7798, 0.6083], ["Si", 0.3153, 0.4045, 0.9464], ["Ti", 0.749, 0.0625, 0.8437], ["O", 0.0062, 0.6818, 0.9201], ["O", 0.8094, 0.0275, 0.8099], ["Si", 0.8548, 0.4444, 0.6372], ["O", 0.056, 0.8374, 0.7496], ["O", 0.5205, 0.9904, 0.7154], ["Si", 0.4949, 0.4417, 0.8193], ["O", 0.168, 0.1352, 0.8801], ["O", 0.4215, 0.5358, 0.8186], ["O", 0.2199, 0.6581, 0.6597], ["Si", 0.777, 0.5061, 0.7986], ["Ti", 0.2423, 0.0247, 0.8855], ["O", 0.1036, 0.2961, 0.6193], ["O", 0.4493, 0.4377, 0.9645], ["O", 0.2918, 0.115, 0.9661], ["O", 0.3751, 0.284, 0.8102], ["O", 0.7501, 0.139, 0.961], ["Si", 0.6453, 0.1464, 0.7059], ["Si", 0.2077, 0.6144, 0.692], ["Si", 0.7553, 0.6412, 0.6403], ["Si", 0.8469, 0.8219, 0.9488], ["Si", 0.5421, 0.0479, 0.8019], ["Si", 0.2999, 0.0881, 0.6455], ["O", 0.2545, 0.0597, 0.6134], ["O", 0.5621, 0.4458, 0.8488], ["O", 0.9117, 0.8913, 0.7851], ["Si", 0.9089, 0.7666, 0.7659], ["O", 0.0902, 0.0617, 0.7239], ["O", 0.9813, 0.9649, 0.9604], ["O", 0.8471, 0.6136, 0.8762], ["Si", 0.9451, 0.3194, 0.6873], ["O", 0.8316, 0.1619, 0.615], ["O", 0.7053, 0.8218, 0.9586], ["O", 0.323, 0.9617, 0.6562], ["O", 0.2744, 0.6404, 0.8053], ["Si", 0.0372, 0.3665, 0.864], ["Si", 0.666, 0.853, 0.6681], ["Si", 0.6308, 0.264, 0.7596], ["O", 0.0514, 0.4764, 0.6984], ["O", 0.3902, 0.6866, 0.8568], ["Si", 0.5268, 0.7558, 0.878], ["O", 0.3574, 0.5349, 0.9249], ["Ti", 0.9703, 0.1482, 0.636], ["O", 0.3154, 0.5644, 0.7008], ["O", 0.7594, 0.3955, 0.7744], ["O", 0.1814, 0.0968, 0.665], ["O", 0.3687, 0.3772, 0.6098], ["Si", 0.4029, 0.4853, 0.6965], ["O", 0.6349, 0.119, 0.8292], ["O", 0.4737, 0.0281, 0.9604], ["O", 0.1947, 0.8348, 0.9622], ["O", 0.8455, 0.6867, 0.9626], ["O", 0.725, 0.9221, 0.7557], ["O", 0.9017, 0.6531, 0.787], ["O", 0.6417, 0.2603, 0.7262], ["O", 0.6133, 0.1503, 0.6731], ["Ti", 0.4004, 0.746, 0.7794], ["O", 0.7622, 0.0158, 0.6564], ["Si", 0.5722, 0.2563, 0.8919], ["O", 0.666, 0.8461, 0.7011], ["Si", 0.2176, 0.2879, 0.8936], ["O", 0.7786, 0.71, 0.7449], ["O", 0.2844, 0.9943, 0.9193], ["Si", 0.1106, 0.6804, 0.9425], ["O", 0.7243, 0.7491, 0.6572], ["O", 0.436, 0.2476, 0.6475], ["O", 0.0807, 0.8575, 0.8786], ["O", 0.4877, 0.7904, 0.9079], ["O", 0.5114, 0.8083, 0.6549], ["Si", 0.3088, 0.5729, 0.8325], ["Si", 0.8068, 0.9494, 0.7831], ["O", 0.5808, 0.6434, 0.8811], ["Ti", 0.3566, 0.8215, 0.6445], ["O", 0.1785, 0.3699, 0.9639], ["Si", 0.3578, 0.8988, 0.726], ["O", 0.5488, 0.5681, 0.7117], ["O", 0.2944, 0.0043, 0.7257], ["O", 0.9839, 0.5225, 0.6166], ["O", 0.8536, 0.72, 0.6147], ["O", 0.711, 0.3272, 0.8724], ["O", 0.9799, 0.4731, 0.8687], ["O", 0.8766, 0.3379, 0.6583], ["O", 0.4839, 0.2576, 0.765], ["O", 0.9067, 0.2156, 0.8536], ["Si", 0.5142, 0.4758, 0.8788], ["O", 0.63, 0.5072, 0.7988], ["Si", 0.1674, 0.9989, 0.7436], ["Ti", 0.1495, 0.176, 0.6948], ["O", 0.6441, 0.309, 0.964], ["O", 0.5196, 0.8913, 0.8007], ["O", 0.6231, 0.1262, 0.7734]]}, "definitions": "The barrier for holes is the channel's valence edge less the insulator's, and that for electrons is the insulator's conduction edge less the channel's. By our own rule, the glass's valence edge passes over one filled level for every 20 anions, which in oxides usually puts it 0.2 to 0.7 eV under the highest, and with nitrogen can put it further. Its conduction edge passes over up to as many empty levels that are spread over fewer than ten atoms.", "run_times": ["r²SCAN and HSE06 on the channel's crystal (4 atoms): 11 s on 16 vCPUs (Intel Xeon).", "melt, quench and vibrations of the glass with PET-MAD, 6 runs (120 atoms): 1,881 to 2,859 s each on 4 vCPUs (AMD EPYC).", "r²SCAN relaxation of the glass in the DFT code, 6 runs (120 atoms): 203 to 392 s each on 16 vCPUs (AMD EPYC).", "levels of the glass in the DFT code, once with HSE06 and twice with dielectric-dependent PBE0, 6 runs (120 atoms): 291 to 526 s each on 16 vCPUs (AMD EPYC, Intel Xeon).", "melt and quench of the insulator on the channel with PET-MAD, 10 runs (297 atoms): 1,023 to 2,937 s each on 16 vCPUs (AMD EPYC, Intel Xeon).", "r²SCAN relaxation of the stack in the DFT code, 10 runs (387 atoms): 346 to 816 s each on 16 vCPUs (AMD EPYC, Intel Xeon)."]}